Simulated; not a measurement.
{"formula": "Cu2NiTi3(PO4)6", "space_group": "P1", "property": "altermagnetism and spin splitting", "method": {"name": "r²SCAN+U (U = 3 eV on Cu, 2.4 eV on Ni and 1.4 eV on Ti)", "program": "dft", "known_error": "Its classing of a given order agreed with a second analysis for all 137 antiferromagnets in our tests, so it is as sure as the calculated order and structure."}, "notes": ["The remaining notes are on the crystal's structure and ground state.", "In our tests on ten oxides and oxychlorides of divalent Cu, the gap in r²SCAN with a U missed measured ones by 0.4 eV on average, and was from 1.0 too narrow to 0.4 too wide.", "r²SCAN+U can choose the wrong magnetic order, or give one to a crystal that really has none.", "Where Cu is beyond divalent, the gap and the moments can be false: r²SCAN with a U gave both to LaCuO₃, whose films are paramagnetic metals (Wang et al., arXiv:2504.07369, 2025).", "With a U, an order of the d orbitals can distort a crystal far more than it really does."], "caution": "The crystal's structure or ground state is in some doubt; see the notes after the results.", "values": {"is_altermagnet": false, "largest_spin_moment_within_a_sphere_μB": 1.73}, "structure": {"cell": {"a": 8.256, "b": 8.515, "c": 8.519, "alpha": 60.48, "beta": 61.14, "gamma": 61.11}, "sites": [["Cu", "1a", 0, 0, 0], ["Cu", "1a", 0.5003, 0.4953, 0.5093], ["Ni", "1a", 0.861, 0.8615, 0.8643], ["Ti", "1a", 0.1389, 0.1511, 0.1454], ["Ti", "1a", 0.3564, 0.3604, 0.3568], ["Ti", "1a", 0.6418, 0.653, 0.6494], ["P", "1a", 0.0547, 0.4714, 0.7527], ["P", "1a", 0.2502, 0.9609, 0.5476], ["P", "1a", 0.4478, 0.7615, 0.0416], ["P", "1a", 0.5521, 0.253, 0.9643], ["P", "1a", 0.7533, 0.0508, 0.462], ["P", "1a", 0.9446, 0.5412, 0.2587], ["O", "1a", 0.0322, 0.6221, 0.8084], ["O", "1a", 0.0589, 0.2755, 0.9129], ["O", "1a", 0.0944, 0.9574, 0.7396], ["O", "1a", 0.1033, 0.4733, 0.3444], ["O", "1a", 0.1849, 0.0092, 0.383], ["O", "1a", 0.2474, 0.927, 0.0457], ["O", "1a", 0.2566, 0.4396, 0.5895], ["O", "1a", 0.3344, 0.1154, 0.4882], ["O", "1a", 0.3855, 0.1877, 0.0101], ["O", "1a", 0.4106, 0.7632, 0.5617], ["O", "1a", 0.413, 0.6018, 0.2366], ["O", "1a", 0.4938, 0.6965, 0.8795], ["O", "1a", 0.495, 0.3315, 0.118], ["O", "1a", 0.5647, 0.4137, 0.7697], ["O", "1a", 0.5939, 0.2511, 0.4284], ["O", "1a", 0.6051, 0.8197, 0.0132], ["O", "1a", 0.684, 0.8891, 0.507], ["O", "1a", 0.7439, 0.5536, 0.4215], ["O", "1a", 0.7466, 0.0927, 0.9628], ["O", "1a", 0.8132, 0.0192, 0.616], ["O", "1a", 0.8876, 0.522, 0.6833], ["O", "1a", 0.9132, 0.0602, 0.2631], ["O", "1a", 0.9464, 0.7321, 0.1047], ["O", "1a", 0.986, 0.3838, 0.1917]], "relaxed_in": "r²SCAN+U (U = 3 eV on Cu, 2.4 eV on Ni and 1.4 eV on Ti)", "starting_structure": "a calculated one from the Materials Project"}, "ground_state": {"method": "r²SCAN+U", "program": "dft", "energy_above_hull_meV_per_atom": 41, "magnetic_order": "antiferromagnetic"}, "notes_on_the_results": {"notes": ["In the calculated order, spins are parallel out to 2.82 Å, and opposed in all of the Cu2–Ni pairs at 4.92 Å and in all at 4.97 Å. An element's sites are numbered as they come in the structure. The real crystal's pattern can be another.", "It isn't an altermagnet, since a translation takes one spin's atoms to the other's, which makes the two spins' bands the same at every k-point. None of the orders that were searched is one.", "The remaining notes are on the crystal's structure and ground state.", "The crystal's relaxation began in space group R3 with 36 atoms in the primitive cell, and didn't keep that symmetry."]}}